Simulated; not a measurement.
{"formula": "Sr2AuGaP", "space_group": "P2_1/m", "property": "optical response and colour of a metal", "method": {"name": "r²SCAN+rVV10", "program": "dft", "known_error": "In our tests on 21 metals, its reflectance near 633 nm missed the measured one by 4 percentage points in the median, but by 19 to 28 in copper, TiN and AuAl₂, and in an earlier test by 38 in VN."}, "notes": ["The spectrum is that of independent particles, without local fields or spin–orbit coupling. The free electrons' damping isn't calculated, but taken as 0.1 eV. The transitions between bands are smeared by 0.1 eV, and their lifetimes, which would smooth peaks and dips, are left out.", "A reflectance is a flat surface's at normal incidence, and the colour is that of its mirror reflection in daylight. They and ε are means over polarisations. The film is free-standing and has that mean ε, and the sunlight is AM1.5G. The sphere is far smaller than the wavelength, and a value for a range is a mean over photon energy. The dip is the lowest clear local minimum from 390 to 750 nm, and its place is only rough.", "r²SCAN+rVV10 puts the filled d bands of Au too high, so any transitions from them begin too low, in a true metal by some tenths of an eV.", "The lowest plasmon is taken as the first energy at which ε₁ rises through zero with an ε₂ under 2, or under 5 if that zero is sharp. The strongest peak of energy loss can lie far higher. Over 8 eV ε₁ often grazes zero, so the plasmon can be many eV wide, and another zero could have counted. Its energy hasn't been tested against measurement."], "values": {"unscreened_plasma_energy_of_free_electrons_eV": 2.63, "least_unscreened_plasma_energy_over_polarisations_eV": 1.24, "polarisation_of_plasmon_and_onset": "in the direction in which the crystal conducts best", "lowest_plasmon_eV": 11.0, "interband_onset_eV": null, "reflectance_percent": {"450 nm": 42, "550 nm": 33, "633 nm": 31, "650 nm": 33}, "permittivity_at_633_nm": {"ε1": 6.7, "ε2": 6.4}, "dip_in_reflectance": {"wavelength_nm": 610, "reflectance_percent": 30}, "interband_ε2": {"0.5 eV": 15, "0.75 eV": 13, "1 eV": 10, "1.25 eV": 8.6, "1.5 eV": 8.0, "2 eV": 6.3, "3 eV": 10, "5 eV": 5.9}, "colour_CIELAB": {"L*": 65, "a*": 0, "b*": -9, "C*": 9}, "sunlight_absorbed_by_an_opaque_piece_percent": 59, "daylight_through_a_10_nm_film_percent": 46, "width_of_hyperbolic_range_eV": 0.4, "absorption_of_a_small_sphere_in_water_um2_per_um3": {"400 to 700 nm": 15, "700 to 1350 nm": 8.3}, "mean_interband_ε2_from_800_to_2500_nm": 11}, "structure": {"cell": {"a": 6.375, "b": 4.7, "c": 8.999, "beta": 97.86}, "sites": [["Sr", "2e", 0.1533, 0.25, 0.3497], ["Sr", "2e", 0.2482, 0.25, 0.9209], ["Au", "2e", 0.6762, 0.25, 0.379], ["Ga", "2e", 0.4781, 0.25, 0.6343], ["P", "2e", 0.7452, 0.25, 0.8551]], "relaxed_in": "r²SCAN+rVV10", "starting_structure": "a calculated one from the Alexandria database"}, "ground_state": {"method": "r²SCAN+rVV10", "program": "dft", "energy_above_hull_meV_per_atom": 87, "magnetic_order": "none"}, "notes_on_the_results": {"notes": ["The free electrons' plasma energy is 2.63 eV (4.0 along b, 1.8 nearly perpendicular to the ab plane and 1.2 at 8° from a). The plasmon is given for light polarised in the direction in which the crystal conducts best. That polarisation's ε₁ first rises through zero at 1.94 eV, but with an ε₂ of 4.0 that is too damped to count as a plasmon. With such a loss a zero counts only if its width is under a fifth of its energy, and this one's width is 0.48 eV. The lowest zero that is sharp, or has little loss, is the plasmon at 11.00 eV.", "Up to 8 eV, the mean ε₂ of the transitions between bands has a local peak of 14 at 2.7 eV. For light polarised in the direction in which the crystal conducts best, the ε₂ of the transitions between bands is already over 1 at 0.3 eV, the lowest energy that is looked at, so no onset is given. A clear window, in which it stays under 1 just above the plasmon, is looked for only where the plasmon lies under 5 eV.", "At 633 nm, by axis, ε is 0.33 + 4.0i along b, 9.0 + 9.8i at 26° from c and 11 + 5.3i at 34° from a. Depending on the polarisation, the reflectance runs from 26 to 36%, a contrast of 11 points by the unrounded values.", "Between 0.5 and 5 eV, a small sphere of it in water absorbs with its most prominent peak at 1.81 eV, where its cross-section for each volume is 16 μm² per μm³ and ε is −1.9 + 4.7i for the polarisation that absorbs most. By 5 eV that cross-section has risen further, to 63. The sphere's plasmon needs ε₁ near −3.5 and a small ε₂.", "From 1.11 eV to 1.51 eV the crystal is hyperbolic: ε₁ is negative for one polarisation and positive for another, and in both larger in size than ε₂. The loss matters least at 1.28 eV, where ε is −13 + 8.9i along b and 8.7 + 5.7i at 34° from a. Its lower end is set by the negative ε₁, and just beyond it ε is −17 + 17i along b. Its upper end is set by the negative ε₁, and just beyond it ε is −6.1 + 6.2i along b. The next widest such range is from 0.45 to 0.67 eV."]}, "run_times": {"this_property": ["r²SCAN+rVV10 single point with independent-particle optics (10 atoms, 240 k-points, 120-point k-mesh for the optics, 152 bands, k·p interpolation between the k-points): 33 s on 16 vCPUs (Intel Xeon)."]}}